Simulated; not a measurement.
{"formula": "Y2AlCrO6", "space_group": "P2_1/c", "property": "altermagnetism and spin splitting", "method": {"name": "r²SCAN+U (U = 1 eV on Cr)", "program": "dft", "known_error": "Its classing of a given order agreed with a second analysis for all 137 antiferromagnets in our tests, so it is as sure as the calculated order and structure."}, "notes": ["These values belong to the calculated collinear order, which may well not be the real one, and another order would have others.", "The remaining notes are on the crystal's structure and ground state.", "In our tests on oxides, the gap in r²SCAN with a U missed measured ones by 0.5 eV on average, and was about as often too wide as too narrow.", "r²SCAN+U can choose the wrong magnetic order, or give one to a crystal that really has none."], "caution": "The crystal's structure or ground state is in some doubt; see the notes after the results.", "values": {"is_altermagnet": false, "largest_spin_moment_within_a_sphere_μB": 2.4, "best_other_order_less_best_altermagnet_meV_per_magnetic_atom": -0.6}, "structure": {"cell": {"a": 5.217, "b": 5.436, "c": 9.102, "beta": 124.91}, "sites": [["Y", "4e", 0.265, 0.0611, 0.75], ["Al", "2a", 0, 0, 0], ["Cr", "2d", 0.5, 0, 0.5], ["O", "4e", 0.1481, 0.0293, 0.2442], ["O", "4e", 0.2447, 0.7068, 0.051], ["O", "4e", 0.3443, 0.1963, 0.049]], "relaxed_in": "r²SCAN+U (U = 1 eV on Cr)", "starting_structure": "a calculated one from the Open Quantum Materials Database"}, "ground_state": {"method": "r²SCAN+U", "program": "dft", "energy_above_hull_meV_per_atom": 3, "magnetic_order": "antiferromagnetic", "kind_of_order_is_decided_in_this_method": false}, "notes_on_the_results": {"notes": ["In the calculated order, spins are parallel out to 5.22 Å, and opposed in half of the Cr–Cr pairs at 5.30 Å and in all at 5.44 Å. The real crystal's pattern can be another.", "It isn't an altermagnet, since a translation takes one spin's atoms to the other's, which makes the two spins' bands the same at every k-point. Of the orders that were searched, the best altermagnet lies 0.6 meV per Cr higher. That compares the best order of each sort on the structure and k-points of the search's rougher runs, and so leaves out what each gains by relaxing.", "The remaining notes are on the crystal's structure and ground state.", "The magnetic order is undecided, since the lowest states are too close to rank with confidence.", "The gap depends on the order: in r²SCAN+U and on the same k-points, another state, with a net moment of 3.0 μB per formula unit, has a gap that is 0.23 eV narrower."]}}